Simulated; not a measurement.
{"formula": "PdAg5Zn6", "space_group": "Immm", "property": "plasma frequency and Fermi velocity", "method": {"name": "r²SCAN", "program": "The DFT code and BoltzTraP2 26.3.1", "known_error": "In our tests on 28 metals, its plasma frequencies missed the measured ones by 13% in the median and were mostly too high, most of all in the magnets Fe and FeSn, at 1.7 and 2.6 times the measured."}, "notes": ["BoltzTraP2 interpolated the bands from 10774 irreducible k-points. The sums over the Fermi surface are at 300 K, without spin–orbit coupling. The plasma frequency is Drude's, unscreened. All electrons are taken to have one mean free path λ, which isn't calculated. Correlations that make electrons heavier are left out."], "caution": "The crystal's structure or ground state is in some doubt; see the notes after the results.", "values": {"plasma_frequency_eV": 8.35, "rms_fermi_velocity_1e5_m_per_s": 12.6, "resistivity_times_mean_free_path_1e-16_ohm_m2": 9.23, "lowest_plasma_frequency_eV": 7.86, "highest_plasma_frequency_eV": 8.64, "resistivity_times_mean_free_path_along_best_axis_1e-16_ohm_m2": 8.79, "resistivity_times_mean_free_path_along_worst_axis_1e-16_ohm_m2": 10.2}, "structure": {"cell": {"a": 4.422, "b": 6.225, "c": 13.291}, "sites": [["Pd", "2a", 0, 0, 0], ["Ag", "2d", 0.5, 0, 0.5], ["Ag", "4i", 0, 0, 0.3346], ["Ag", "4j", 0.5, 0, 0.1741], ["Zn", "4h", 0, 0.2661, 0.5], ["Zn", "8l", 0, 0.2422, 0.1611]], "relaxed_in": "r²SCAN", "starting_structure": "a calculated one from the Alexandria database"}, "ground_state": {"method": "r²SCAN", "program": "dft", "energy_above_hull_meV_per_atom": 26, "magnetic_order": "none"}, "notes_on_the_results": {"notes": ["The plasma frequency is 8.64 eV along a, 8.53 along b and 7.86 along c, with a root mean square of 8.35. On their own k-mesh, these sums have 0.26 states per eV and atom at the Fermi level.", "The resistivity times λ is 8.79 × 10⁻¹⁶ Ω m² along a, 8.81 along b and 10.2 along c, with a harmonic mean of 9.23.", "The remaining notes are on the crystal's structure and ground state.", "The crystal's relaxation moved far from the starting structure."]}, "run_times": {"this_property": ["r²SCAN single point with band energies, 25 runs (12 atoms, 243 k-points): from 14 s (bands at 77 k-points) to 38 s (bands at 1,025 k-points) on 16 vCPUs (AMD EPYC), summing to 12 min.", "BoltzTraP2, band interpolation and Boltzmann transport, 4 runs (12 atoms, 7 bands): from 13 s (192 irreducible k-points) to 25 s (1,331 irreducible k-points) on 4 vCPUs (AMD EPYC), summing to 70 s.", "BoltzTraP2, band interpolation and Boltzmann transport, 2 runs (12 atoms, 7 bands): 47 s (4,098 irreducible k-points) and 9.1 min (10,774 irreducible k-points) on 32 vCPUs (AMD EPYC).", "Together these used 8.5 vCPU-hours."]}}